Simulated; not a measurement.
{"formula": "TiMnCu4Zn2", "space_group": "P4/mmm", "property": "Bader charges", "method": {"name": "r²SCAN, with Bader's analysis of the density", "program": "our DFT code", "known_error": "In our tests on over 100 crystals, our DFT code's and VASP's mean charges of an element differed by 0.01 e in the median, and by about 0.3 e at most, in perchlorates, where our DFT code's match a calculation with all the electrons."}, "notes": ["Sites are numbered by element in the order of the structure's list, and are given only where an element's atoms differ by 0.05 e or more.", "A Bader charge is not an oxidation state: in a salt it's usually smaller, and in an alloy it also counts how the atoms share the space.", "Our own script averages the atoms' charges, and gives any maximum of the density on a bond between two like atoms of a non-metal or metalloid to those atoms.", "Electrons between the atoms, as in an electride, count as an atom's unless the density has a maximum there.", "The remaining notes are on the crystal's structure and ground state.", "r²SCAN can give a metal moments that are too large, or that the real one lacks, and can choose the wrong order."], "values": {"mean_charges_e": {"Ti": 1.37, "Mn": 0.69, "Cu": -0.5, "Zn": -0.02}, "charges_of_unlike_sites_e": {"Zn1": -0.06, "Zn2": 0.01}, "mean_basin_volumes_Å3": {"Ti": 10.1, "Mn": 11.6, "Cu": 14.0, "Zn": 13.1}}, "structure": {"cell": {"a": 4.233, "c": 5.789}, "sites": [["Ti", "1a", 0, 0, 0], ["Mn", "1d", 0.5, 0.5, 0.5], ["Cu", "4i", 0, 0.5, 0.2499], ["Zn", "1b", 0, 0, 0.5], ["Zn", "1c", 0.5, 0.5, 0]], "relaxed_in": "r²SCAN", "starting_structure": "a calculated one from the Open Quantum Materials Database"}, "ground_state": {"method": "r²SCAN", "program": "our DFT code", "energy_above_hull_meV_per_atom": 38, "magnetic_order": "antiferromagnetic"}, "run_times": {"this_property": ["Our DFT code, r²SCAN single point with Bader charges (16 atoms, 432 k-points, spin-polarised): 19 s on 16 vCPUs (AMD EPYC)."]}}